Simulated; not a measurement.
{"formula": "MgCu2In2", "space_group": "P-3m1", "property": "relaxed structure and formation energy", "method": {"name": "r²SCAN", "program": "dft", "known_error": "On alloys and other crystals with few anions or none in our tests, it missed measured formation enthalpies by 0.05 eV per atom and volumes by 1.5% on average. Its competing phases and elements may have used any of our builds. Put on one zero, their energies agreed within 0.13 meV per atom in nine of ten, but about one magnetic run in fifty ended in another state."}, "notes": ["A learned potential took the relaxation's first steps, and DFT finished it. No distortion of lower symmetry was looked for, except any that an order of spins or orbitals brings, so the crystal may be unstable against one.", "The hull is built from a list of measured and predicted phases of these elements, in the same method. Most of those were relaxed by a learned potential and then loosely by DFT, which in a few left the potential's cell as it was.", "In our tests the cohesive energies of 22 transition metals missed by 0.4 eV per atom on average, and a compound carries its elements' errors in proportion.", "The states at the Fermi level are averaged over about 0.1 eV.", "The formation energy is relative to hcp Mg, fcc Cu and tetragonal In."], "caution": "Some of these results are doubtful; see the notes after them.", "values": {"formation_energy_eV_per_atom": -0.12, "energy_above_hull_meV_per_atom": 0, "cohesive_energy_eV_per_atom": 2.98, "band_gap_eV": 0.0, "states_at_fermi_level_per_eV_per_atom": 0.17, "unenhanced_sommerfeld_coefficient_mJ_per_K2_per_mol_of_atoms": 0.41, "density_g_per_cm3": 6.94, "volume_Å3_per_atom": 18.25, "magnetic_order": "none", "dimensions_of_bonding": 3, "is_polar": false, "nearest_neighbours_Å": {"Cu–In": 2.58, "Mg–Cu": 2.7}, "neighbours": {"Mg": "6 Cu at 2.70 Å and 6 In at 3.18 Å", "Cu": "5 In (1 at 2.58, 1 at 2.64 and 3 at 2.82 Å), 3 Mg at 2.70 Å and 3 Cu at 2.99 Å", "In": "5 Cu (1 at 2.58, 1 at 2.64 and 3 at 2.82 Å), 3 In at 3.02 Å and 3 Mg at 3.18 Å"}, "lowest_mixture_of_other_formulas": [{"formula": "MgCu4In", "space_group": "F-43m", "share_of_atoms": 0.45, "formation_energy_eV_per_atom": -0.121, "structure_is_from": "the Materials Project"}, {"formula": "CuIn2", "space_group": "Fm-3m", "share_of_atoms": 0.3, "formation_energy_eV_per_atom": -0.078, "structure_is_by_analogy": true}, {"formula": "MgIn", "space_group": "P4/mmm", "share_of_atoms": 0.25, "formation_energy_eV_per_atom": -0.136, "structure_is_from": "the Materials Project"}], "energy_above_that_mixture_meV_per_atom": -8}, "structure": {"cell": {"a": 4.49, "c": 5.225}, "sites": [["Mg", "1a", 0, 0, 0], ["Cu", "2d", "1/3", "2/3", 0.142], ["In", "2d", "1/3", "2/3", 0.648]], "relaxed_in": "r²SCAN", "before_relaxation": {"source": "a guess, made by putting other elements into another crystal's structure, and relaxing or resizing it with learned potentials", "space_group": "P-3m1", "cell": {"a": 4.467, "c": 5.238}, "sites": [["Mg", "1a", 0, 0, 0], ["Cu", "2d", "1/3", "2/3", 0.1384], ["In", "2d", "1/3", "2/3", 0.6458]]}}, "notes_on_the_results": {"notes": ["Learned potentials relaxed some other structures of this formula and put them higher, and DFT didn't calculate them, so one may still be lower. The nearest is in space group Pmmn, and is estimated to lie about 15 meV per atom higher.", "The relaxed crystal is itself among the listed phases, one built by analogy with a form of MgPd₂In₂.", "No lower state came from starting with parallel spins."]}, "run_times": {"relaxation_and_ground_state": ["The learned potential PET-MAD, first guess at the structure, which DFT may not use (5 atoms): 11 s on 4 vCPUs (AMD EPYC).", "r²SCAN single point, 5 runs (5 atoms): from 6 s (448 k-points, light settings) to 11 s (1,152 k-points) on 4 vCPUs (AMD EPYC), summing to 43 s.", "r²SCAN relaxation (5 atoms, 525 k-points, 5 steps): 10 s on 4 vCPUs (AMD EPYC).", "r²SCAN single point with band energies (5 atoms, 486 k-points, bands at 250 k-points): 9 s on 4 vCPUs (AMD EPYC).", "Together these used 4.9 vCPU-minutes."]}}